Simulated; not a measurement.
{"material": "amorphous SiO₂/largely crystalline HfO₂ with an oxide layer of 75% P and 25% Al", "family": "dipole layers between amorphous silica and largely crystalline hafnia", "design": {"dopant": "P", "codopant": "Al", "share": 25}, "added_cations_1e14_per_cm2": {"Al": 1.81, "P": 5.44}, "method": "Learned potentials made this structure. NEP89 quenched the two films, and PET-MAD relaxed them, and then, with every mass set to 25 u, melted the middle of the stack at 5000 K, held it at 3200 K for 4.5 ps, cooled it to 1400 K in 9 ps and then to 100 K, and relaxed it. r²SCAN at 500 eV (PAW, Γ point, dipole correction) then relaxed it for up to 12 steps, towards 0.12 eV/Å. Atoms tagged 0 stayed where the potentials put them, and those tagged 2 moved as one body. The undoped stacks' and crystalline oxides' values were calculated beforehand in the DFT code, with the same PAW files. A threshold shift is the vacuum step of a blank, which is the same stack with a layer of HfO₂, less this stack's. In trials with P alone, no chain of bonds joined the silica to the hafnia in 3 of 16 cells. The shift of such a cell is that of two separate faces with the oxide between them, and not of a bonded gate stack.", "check_against_measurements": "This method missed its check: for six elements, differences between mean shifts were 0.32 V off, where 0.25 was allowed and predicting no change gives 0.44. That supports a large change's direction, and not its size. The other quantities are unchecked. Measured with Al alone, in other stacks: +40 mV for each 10¹⁴/cm² (Suarez-Segovia et al., IEEE Electron Device Letters), and +0.12 V for 0.56 nm of its oxide (Zheng et al., IEEE Transactions on Electron Devices, 2022). No measured shift was compared for P.", "limits": "There is no silicon channel, gate metal or fixed charge, and the layer was put at the interface by hand. The potentials have no explicit long-range electrostatics. PET-MAD's energies favour large dipoles more than r²SCAN's do, so it probably exaggerates differences between layers. The slab's free faces can set its gap. The melt's height is fixed by an assumed volume for each oxide, which the added thickness mostly repeats.", "note": "This is one small glass. Its step scatters from glass to glass by 0.6 to 1.2 V, depending on the layer, so only the mean of many is a prediction. A state's shares are as the DFT code divides it among the atoms, and another division would give other shares.", "zero_of_the_shifts": "The blank only adds HfO₂ to HfO₂, which should shift nothing, yet its vacuum step lies 0.26 ± 0.05 V from that of the stack with no layer, for an unknown cause. So the zero of these shifts is unsure by about that much, and those from the blank were mostly more negative than the measured ones.", "threshold_shift_of_all_cells_V": {"mean": -0.291, "standard_error": 0.093, "cells": 126, "mean_from_the_stack_with_no_layer": -0.027}, "r2SCAN": {"vacuum_step_hafnia_less_silica_eV": -1.511, "slab_gap_eV": 4.103, "highest_filled_state_shares": {"O": 0.94, "Si": 0.0, "Hf": 0.02, "P": 0.04, "Al": 0.0}, "lowest_empty_state_shares": {"O": 0.39, "Si": 0.0, "Hf": 0.59, "P": 0.0, "Al": 0.01}, "threshold_shift_V": 0.097, "largest_force_left_eV_per_angstrom": 0.661, "dopants": {"Al": {"effective_coordination_number": 3.94, "oxygen_bond_angstrom": 1.774, "share_of_its_oxygens_on_Si": 0.0, "share_of_its_oxygens_on_Hf": 0.88}, "P": {"effective_coordination_number": 3.91, "oxygen_bond_angstrom": 1.538, "share_of_its_oxygens_on_Si": 0.04, "share_of_its_oxygens_on_Hf": 0.83}}, "Si_O_Si_bridges": 48, "oxygens_on_one_Si": 1, "O_O_bonds": 0}, "structure_from_the_learned_potentials": {"cell_angstrom": [10.5, 10.5, 30.0], "elements": "O O O O O Si Si O Si Si Si O Si Si O O O Si O Si Si O O Si Si Si O O O O O Si O O O O O O O O Si O O O Si O O O O O O O O Si O O O Si Si O Si Si Si O Si O Si O O O O O Hf O O O Hf O Hf O O O O O O O Hf O O O Hf Hf O O O O Hf O O O O O O Hf Hf O Hf O Hf O O Hf O O Hf Hf O O Hf O Hf O Hf O Hf O Hf O O Hf O Hf O O Hf O O O O O O O Hf Hf O P O O O O P O O P O O O O Al O O O P O Al P P O O O", "tags": "10101100000011110010110100110001001100111010000101011100101101001011011021122222121211221221222121211111111222211122211221121112221212122121121111111111111111111111111111", "positions_angstrom": [[10.018, 7.456, 10.903], [6.463, 9.793, 5.323], [8.372, 5.946, 12.305], [7.145, 3.904, 5.704], [5.874, 4.952, 12.606], [9.328, 0.788, 9.09], [5.062, 9.721, 6.161], [4.737, 3.018, 6.247], [2.286, 0.317, 6.241], [1.471, 7.931, 7.51], [6.609, 5.971, 8.596], [3.157, 4.156, 7.977], [2.278, 5.784, 11.861], [9.76, 5.94, 11.448], [1.232, 8.107, 9.088], [4.745, 2.389, 13.151], [5.326, 6.929, 8.222], [5.747, 4.28, 6.439], [2.647, 7.267, 12.387], [3.699, 2.698, 7.437], [0.362, 8.726, 10.295], [4.674, 3.569, 10.82], [3.79, 0.089, 5.605], [4.673, 3.841, 12.413], [8.681, 3.822, 6.272], [6.807, 9.943, 8.591], [9.903, 9.966, 9.86], [4.155, 8.673, 10.91], [4.597, 8.189, 6.052], [6.177, 4.528, 7.99], [0.676, 4.201, 8.616], [3.948, 2.245, 10.177], [8.748, 3.639, 7.892], [8.982, 10.395, 5.384], [0.685, 5.506, 12.252], [6.775, 5.834, 10.189], [1.889, 9.407, 6.953], [8.011, 6.479, 7.876], [9.731, 2.198, 9.811], [7.69, 0.736, 9.06], [2.152, 4.184, 9.254], [4.516, 2.015, 8.656], [1.926, 2.724, 14.03], [9.978, 0.842, 7.6], [9.97, 1.032, 5.984], [5.452, 10.163, 7.7], [8.366, 7.775, 5.561], [2.388, 2.774, 10.035], [2.732, 6.909, 7.258], [1.456, 9.295, 11.339], [0.962, 0.732, 5.377], [3.355, 9.999, 13.004], [4.075, 1.021, 11.174], [2.901, 8.864, 11.934], [9.45, 2.54, 5.625], [2.49, 1.681, 7.114], [6.273, 7.562, 12.072], [7.912, 9.303, 5.902], [5.727, 8.897, 11.288], [6.543, 9.038, 9.892], [9.066, 6.73, 6.616], [6.81, 6.053, 11.798], [4.341, 6.862, 6.912], [4.889, 5.607, 6.007], [4.618, 0.641, 12.78], [9.337, 5.275, 5.934], [9.74, 3.698, 9.175], [5.899, 10.205, 12.224], [0.046, 7.358, 6.946], [2.434, 5.436, 10.286], [9.452, 4.804, 10.326], [7.828, 9.237, 7.536], [9.505, 9.448, 23.137], [4.113, 2.382, 21.022], [8.516, 4.319, 19.07], [0.118, 0.698, 22.857], [6.837, 7.698, 24.228], [5.685, 2.448, 24.667], [4.246, 2.446, 23.147], [2.877, 9.44, 24.609], [9.158, 9.461, 20.996], [0.433, 5.949, 24.673], [3.193, 4.731, 12.822], [5.686, 5.952, 24.667], [10.299, 5.246, 14.829], [6.569, 6.284, 20.731], [6.837, 4.199, 24.233], [2.876, 5.943, 24.621], [6.456, 7.999, 18.105], [0.119, 4.197, 22.86], [9.502, 2.449, 23.14], [3.016, 0.786, 20.382], [2.84, 0.697, 22.662], [5.366, 4.196, 22.851], [2.877, 2.439, 24.626], [0.042, 2.609, 18.681], [9.504, 5.949, 23.136], [1.284, 8.296, 20.069], [0.434, 2.446, 24.677], [3.815, 9.24, 20.909], [3.512, 1.992, 18.577], [6.983, 2.387, 20.566], [5.543, 0.474, 19.541], [1.685, 4.652, 14.852], [3.137, 4.407, 20.246], [10.203, 5.723, 17.21], [10.365, 9.387, 19.264], [5.367, 7.695, 22.842], [4.248, 5.944, 23.146], [2.843, 7.684, 22.661], [8.124, 2.452, 24.605], [7.905, 7.65, 20.567], [9.3, 7.625, 19.029], [5.36, 4.292, 19.882], [1.585, 7.694, 24.246], [1.584, 4.193, 24.253], [8.093, 4.198, 22.648], [3.688, 7.364, 18.076], [6.528, 7.4, 16.274], [8.093, 0.702, 22.648], [6.834, 0.699, 24.23], [9.154, 5.918, 21.042], [5.003, 9.063, 19.023], [8.124, 9.449, 24.598], [5.435, 2.482, 19.125], [1.325, 5.212, 19.891], [7.505, 0.43, 20.573], [2.841, 4.186, 22.669], [0.434, 9.446, 24.674], [4.25, 9.445, 23.139], [0.882, 0.612, 20.046], [1.586, 0.694, 24.248], [8.148, 6.232, 15.815], [0.121, 7.699, 22.852], [7.293, 4.466, 20.672], [5.686, 9.448, 24.66], [8.125, 5.952, 24.6], [9.725, 2.346, 21.015], [8.095, 7.696, 22.645], [8.67, 0.571, 19.005], [6.538, 9.101, 20.538], [5.364, 0.698, 22.845], [10.082, 5.664, 19.231], [8.612, 2.396, 17.745], [8.822, 3.844, 16.277], [3.763, 6.031, 17.308], [5.152, 5.924, 16.63], [4.869, 8.346, 15.302], [3.633, 6.194, 20.958], [5.133, 0.369, 14.5], [9.317, 5.261, 16.048], [2.816, 1.25, 15.918], [6.934, 9.393, 15.697], [1.62, 1.971, 15.332], [9.69, 9.259, 15.247], [3.128, 10.04, 18.688], [1.234, 3.2, 16.212], [1.736, 2.689, 20.578], [3.458, 0.671, 17.402], [6.682, 2.483, 17.651], [0.546, 0.889, 15.113], [3.451, 4.85, 18.23], [5.461, 9.767, 15.487], [2.733, 5.816, 16.092], [2.718, 7.739, 20.87], [0.393, 2.131, 20.071], [10.041, 10.426, 16.043], [8.993, 1.007, 16.362], [4.924, 10.275, 16.91], [0.308, 10.095, 17.368]]}, "structure_after_r2SCAN": {"cell_angstrom": [10.5, 10.5, 30.0], "elements": "O O O O O Si Si O Si Si Si O Si Si O O O Si O Si Si O O Si Si Si O O O O O Si O O O O O O O O Si O O O Si O O O O O O O O Si O O O Si Si O Si Si Si O Si O Si O O O O O Hf O O O Hf O Hf O O O O O O O Hf O O O Hf Hf O O O O Hf O O O O O O Hf Hf O Hf O Hf O O Hf O O Hf Hf O O Hf O Hf O Hf O Hf O Hf O O Hf O Hf O O Hf O O O O O O O Hf Hf O P O O O O P O O P O O O O Al O O O P O Al P P O O O", "tags": "10101100000011110010110100110001001100111010000101011100101101001011011021122222121211221221222121211111111222211122211221121112221212122121121111111111111111111111111111", "positions_angstrom": [[10.036, 7.449, 10.882], [6.463, 9.793, 5.323], [8.326, 6.0, 12.258], [7.145, 3.904, 5.704], [5.835, 4.976, 12.594], [9.31, 0.795, 9.081], [5.062, 9.721, 6.161], [4.737, 3.018, 6.247], [2.286, 0.317, 6.241], [1.471, 7.931, 7.51], [6.609, 5.971, 8.596], [3.157, 4.156, 7.977], [2.298, 5.833, 11.792], [9.712, 5.964, 11.423], [1.226, 8.123, 9.082], [4.65, 2.421, 13.116], [5.326, 6.929, 8.222], [5.747, 4.28, 6.439], [2.621, 7.313, 12.306], [3.699, 2.698, 7.437], [0.338, 8.745, 10.27], [4.698, 3.593, 10.784], [3.79, 0.089, 5.605], [4.632, 3.872, 12.375], [8.681, 3.822, 6.272], [6.807, 9.943, 8.591], [9.853, 9.954, 9.834], [4.125, 8.725, 10.846], [4.597, 8.189, 6.052], [6.177, 4.528, 7.99], [0.676, 4.201, 8.616], [3.948, 2.278, 10.161], [8.748, 3.639, 7.892], [8.982, 10.395, 5.384], [0.681, 5.522, 12.279], [6.757, 5.834, 10.183], [1.889, 9.407, 6.953], [8.011, 6.479, 7.876], [9.73, 2.196, 9.808], [7.673, 0.756, 9.037], [2.147, 4.197, 9.238], [4.516, 2.015, 8.656], [1.242, 2.745, 13.474], [9.978, 0.842, 7.6], [9.97, 1.032, 5.984], [5.452, 10.163, 7.7], [8.366, 7.775, 5.561], [2.39, 2.81, 10.046], [2.732, 6.909, 7.258], [1.42, 9.347, 11.3], [0.962, 0.732, 5.377], [3.298, 10.046, 12.94], [4.072, 1.046, 11.132], [2.87, 8.91, 11.868], [9.45, 2.54, 5.625], [2.49, 1.681, 7.114], [6.191, 7.572, 12.048], [7.912, 9.303, 5.902], [5.695, 8.92, 11.262], [6.55, 9.04, 9.89], [9.066, 6.73, 6.616], [6.759, 6.081, 11.783], [4.341, 6.862, 6.912], [4.889, 5.607, 6.007], [4.568, 0.676, 12.724], [9.337, 5.275, 5.934], [9.742, 3.691, 9.172], [5.858, 10.229, 12.192], [0.046, 7.358, 6.946], [2.38, 5.491, 10.222], [9.463, 4.795, 10.336], [7.828, 9.237, 7.536], [8.458, 9.458, 22.529], [3.121, 2.425, 20.406], [7.603, 4.381, 18.456], [-0.929, 0.708, 22.25], [5.79, 7.707, 23.62], [4.638, 2.458, 24.059], [3.199, 2.456, 22.54], [1.83, 9.449, 24.002], [8.123, 9.421, 20.351], [-0.614, 5.958, 24.065], [3.15, 4.731, 12.702], [4.639, 5.961, 24.059], [9.65, 5.196, 14.374], [5.555, 6.219, 20.356], [5.79, 4.208, 23.625], [1.829, 5.952, 24.013], [5.578, 7.793, 18.013], [-0.928, 4.206, 22.253], [8.456, 2.458, 22.532], [2.033, 0.812, 19.751], [1.793, 0.706, 22.054], [4.319, 4.206, 22.243], [1.83, 2.448, 24.018], [-0.92, 2.505, 18.048], [8.457, 5.958, 22.528], [0.197, 8.131, 19.389], [-0.613, 2.455, 24.069], [2.72, 9.219, 20.32], [2.604, 1.959, 17.916], [6.033, 2.388, 19.944], [4.519, 0.478, 19.037], [1.054, 4.673, 14.342], [2.165, 4.4, 19.691], [9.528, 5.63, 16.735], [9.312, 9.348, 18.61], [4.32, 7.704, 22.234], [3.201, 5.954, 22.539], [1.796, 7.694, 22.054], [7.077, 2.462, 23.997], [6.77, 7.641, 19.901], [8.225, 7.622, 18.318], [4.431, 4.298, 19.224], [0.538, 7.703, 23.638], [0.537, 4.203, 23.645], [7.046, 4.208, 22.04], [2.872, 7.44, 17.531], [5.949, 7.275, 16.14], [7.046, 0.712, 22.04], [5.787, 0.708, 23.623], [8.133, 5.981, 20.439], [3.999, 9.019, 18.594], [7.078, 9.458, 23.99], [4.489, 2.482, 18.516], [0.341, 5.167, 19.432], [6.502, 0.425, 19.993], [1.794, 4.196, 22.061], [-0.612, 9.456, 24.066], [3.203, 9.454, 22.531], [-0.12, 0.537, 19.454], [0.539, 0.704, 23.641], [7.494, 6.198, 15.382], [-0.926, 7.708, 22.244], [6.342, 4.464, 20.052], [4.639, 9.458, 24.052], [7.078, 5.962, 23.992], [8.751, 2.327, 20.391], [7.048, 7.706, 22.037], [7.659, 0.537, 18.388], [5.464, 9.143, 20.165], [4.317, 0.708, 22.238], [9.164, 5.75, 18.716], [7.662, 2.348, 17.144], [8.099, 3.794, 15.725], [2.97, 6.084, 16.814], [4.439, 5.914, 16.318], [4.653, 8.296, 14.852], [2.645, 6.208, 20.361], [5.068, 0.403, 14.419], [8.652, 5.19, 15.565], [2.12, 1.119, 15.254], [6.438, 9.335, 15.998], [0.962, 1.987, 14.78], [8.896, 9.445, 14.426], [2.141, 10.03, 18.099], [0.741, 3.207, 15.724], [0.768, 2.62, 19.923], [2.634, 0.581, 16.809], [5.728, 2.44, 17.026], [-0.241, 1.048, 14.654], [2.48, 4.948, 17.701], [5.097, 9.709, 15.343], [2.083, 5.928, 15.506], [1.639, 7.694, 20.268], [-0.589, 2.062, 19.451], [9.166, 10.509, 15.369], [8.088, 1.054, 15.692], [4.107, 10.077, 16.543], [-0.704, 10.034, 16.719]]}, "run_times": ["melt and quench of 2 cells with the learned potential PET-MAD, 64 runs (170 atoms): 2,314 to 6,516 s each on 4 vCPUs (AMD EPYC, Intel Xeon).", "r²SCAN relaxation, 128 runs (170 atoms): 113 to 1,440 s each on 16 vCPUs (AMD EPYC, Intel Xeon).", "HSE06 single point, 3 runs (170 atoms): 576 to 967 s each on 16 vCPUs (AMD EPYC, Intel Xeon)."]}